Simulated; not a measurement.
{"material": "Hf0.5Zr0.5O2 with Sc on 6.25% of the cation sites and compensating vacancies on 1.56% of the O sites, as a (001) film at +3% biaxial strain", "series": ["Hf0.5Zr0.5O2 with 2 X on cation sites and 1 anion vacancy, in a cell of 32 formula units, as a (001) film at +3% strain: the element X changes", "Hf0.5Zr0.5O2 with 2 Sc on cation sites and 1 anion vacancy, in a cell of 32 formula units, as a (001) film: the strain changes", "Fluorite oxides with 2 Sc on cation sites and 1 anion vacancy, in a cell of 32 formula units, as a (001) film at +3% strain: the host changes"], "method": "Plane-wave PAW DFT in our DFT code, with static nuclei, in a neutral periodic cell of 32 formula units, Hf15Zr15Sc2O63. Structures were searched with the learned potential PET-MAD, which also proposed the steps, and relaxed on r²SCAN+rVV10's forces at the k-point (¼, ¼, ¼). Values in r²SCAN, PBEsol and LDA are each relaxed again in that functional, on its own lattice, and HSE06's are single points on the r²SCAN+rVV10 structures. Energies, gaps and charges are taken on four k-points that include Γ, after a search for lower electronic states, which also tries spin in the main method, and in the others if the gap is narrow. A gap is between the last filled and the first empty level there, a defect's included. The smooth cutoff is centred at 570 eV, or 510 eV in HSE06. The film is a bulk cell with no surfaces, whose plane is held at this strain from the same composition's stress-free polar phase (positive is tensile). It can stretch and shear out of that plane. The polar phase's long axis is a, its polar and spacer layers alternate along b, and its polar axis is c. Space groups are those of the pure oxides. The starting state was tested for a plateau by relaxing its atoms further, towards 0.001 eV/Å, and then its cell if they moved, and any fall of over 0.5 meV per formula unit was kept. The reversed states and any minimum on a route weren't tested so. The cations are in one fixed quasi-random arrangement. Coordinations are Hoppe's effective ones, with their weighted bond lengths. The dopants' and vacancies' sites aren't searched again in the reversed state, so it can differ in energy. Uniform reversal is a climbing elastic band on which the rows of anions along c are held in step, as is the ions' net shift along a and b. The atoms are otherwise free. A barrier is its top over the starting state. That top wasn't tested for a second unstable direction, so a lower way may lie beside it. The polarisation is half the charge that a reversal moves along c, by Berry phases. Those phases, and the images' and the reversed state's energies, are at (¼, ¼, ¼). The steepest slope is the field along c at which the band's own path would run downhill throughout. Nothing is relaxed in a field, so it only estimates the intrinsic coercive field. Real films switch by nuclei and moving walls, at lower fields. The free path holds no atoms, and its barrier depends on the cell's size. It was searched with PET-MAD, on which its way between the saddles rests. The other methods have only the saddle that is highest in the main one.", "known_errors": ["The checks against measurements give mean differences, for r²SCAN+rVV10 unless another method is named. Our marks were set beforehand. A value's is in brackets, and changes between compositions or stresses have to be within 50% of their size, with 80% going the right way.", "The polarisation by the tetragonal route, against spontaneous ones inferred from Y-doped HfO2 films: 12% off on 3 values (mark 20%). This met our marks.", "That polarisation, against √3 times the remanent one of (111) HfO2 films with Ce, Y or Zr: 2.1 times as large on 5 values (mark 20%); the changes are 46% off; 2 of 2 go the right way. This missed our marks. A remanent value counts only the part of a film that is polar and switches.", "The steepest slope of a uniform reversal's energy against its polarisation, on the route where it's least, against the coercive fields along c of (111) HfO2 films with Ce, Y or Zr: 7.7 times as large on 5 values (mark 50%). This missed our marks. Films switch by nuclei and moving walls.", "Barriers have no measured values. Other dopants weren't checked, nor the effects of vacancies or strain.", "VASP's r²SCAN+rVV10 differs by 4% on 22 barriers (of 74 meV per formula unit on average).", "In undoped crystals, on 24 barriers (of 106 meV per formula unit on average), the differences from the RPA are 5% for r²SCAN+rVV10, 7% for r²SCAN, 5% for PBEsol, 9% for LDA and 12% for HSE06.", "The free path is searched twice, the second time harder, and the lower sound one is kept. ", "Our DFT code warns that the Berry phases' mesh is coarse, but 2×2×4 k-points changed 15 polarisations by 0.3% at most.", "Another quasi-random arrangement of the dopants changed 48 uniform barriers by 11% on average, and 37 meV per formula unit at most."], "doubts": ["Some of these results are doubtful; see the notes after them."], "starting_state": {"r²SCAN+rVV10": {"a_b_c_A": [5.398, 5.191, 4.992], "angles_deg": [89.8, 89.9, 90.0], "volume_per_cation_site_A3": 34.97, "by_element": {"Sc": {"coordination": 5.8, "bond_A": 2.145, "bader_charge_e": 2.12}, "Hf": {"coordination": 6.5, "bond_A": 2.143, "bader_charge_e": 2.73}, "Zr": {"coordination": 6.4, "bond_A": 2.153, "bader_charge_e": 2.69}, "O": {"coordination": 3.3, "bond_A": 2.149, "bader_charge_e": -1.36}}, "mean_anion_shifts_from_fluorite_A": {"tetragonal_along_a": 0.385, "polar_along_c": 0.235, "antipolar_along_c": 0.252}, "mean_stress_in_the_plane_GPa": 11.3}, "gap_eV": {"r²SCAN+rVV10": 3.86, "HSE06": 5.01}}, "uniform_reversal": {"by the tetragonal structure": {"motion": "The threefold oxygens go back through their fluorite sites, and the same layers end polar.", "barrier_meV_per_formula_unit": null, "polarisation_uC_per_cm2": {"r²SCAN+rVV10": 38.5, "r²SCAN": 35.2, "PBEsol": 39.3, "LDA": 43.6}, "reversed_state's_energy_meV_per_formula_unit": {"r²SCAN+rVV10": 7.0, "r²SCAN": 7.5, "PBEsol": 6.8, "LDA": 6.4}, "no_field": "The r²SCAN+rVV10 band left this route.", "r²SCAN+rVV10": {"tetragonal_minimum": "none, so the band may pass by other structures", "note": "A structure on the way lies below both polar states, so they're only metastable against it.", "anions'_mean_travel_against_the_cations_A": 0.469, "effective_charge_of_an_anion_over_that_travel_e": -1.82, "images": {"charge_switched_uC_per_cm2": [0.0, 5.2, 11.4, 17.6, 24.9, 32.2, 37.4, 41.7, 42.1, 42.2, 41.9, 42.0, 42.9, 43.8, 43.0, 41.5, 39.7, 38.1, 36.6, 36.2, 35.9, 40.2, 48.6, 56.1, 64.1, 71.1, 77.0], "energy_meV_per_formula_unit": [0.0, 5.6, 7.5, -1.4, -18.7, -48.1, -83.1, -66.7, -31.4, 4.2, 28.1, 34.2, 32.8, 29.2, 23.4, 22.0, 26.6, 28.9, 21.3, -2.2, -36.2, -76.9, -17.8, 5.3, 15.2, 12.7, 7.0], "largest_force_left_eV_per_A": 0.08}}, "top": {"r²SCAN+rVV10": {"a_b_c_A": [5.398, 5.191, 5.028], "angles_deg": [90.7, 92.8, 90.0], "volume_per_cation_site_A3": 35.18, "by_element": {"Sc": {"coordination": 5.3, "bond_A": 2.097, "bader_charge_e": 2.12}, "Hf": {"coordination": 5.7, "bond_A": 2.104, "bader_charge_e": 2.72}, "Zr": {"coordination": 5.8, "bond_A": 2.125, "bader_charge_e": 2.69}, "O": {"coordination": 2.9, "bond_A": 2.116, "bader_charge_e": -1.36}}, "mean_anion_shifts_from_fluorite_A": {"tetragonal_along_a": 0.374, "polar_along_c": -0.026, "antipolar_along_c": 0.058}, "mean_stress_in_the_plane_GPa": 7.1}, "gap_eV": {"r²SCAN+rVV10": 4.41, "HSE06": 5.57}}}, "with the layers changing roles": {"motion": "The spacer layers turn polar as the polar ones turn into spacers. Halfway is the Pbcn structure, or the tetragonal one where the antipolar shift vanishes.", "barrier_meV_per_formula_unit": {"r²SCAN+rVV10": 7.4, "LDA": 12.7, "HSE06": 1.5}, "HSE06_along_the_band": {"about": "The r²SCAN+rVV10 top is image 3, where the start is 0. HSE06 was run on each inner image whose r²SCAN+rVV10 energy over the start is positive and exceeds 80% of HSE06's at that top, and its highest counts as its top. Its own path wasn't relaxed.", "energy_by_image_meV_per_formula_unit": {"1": 0.2, "2": 1.5, "3": 1.0, "4": -1.7, "5": -7.4, "23": -6.5, "24": -2.7, "the band's end": 0.5}}, "polarisation_uC_per_cm2": {"r²SCAN+rVV10": 37.8, "LDA": 43.2}, "steepest_slope_as_a_field_there_and_back_MV_per_cm": {"r²SCAN+rVV10": [29.8, 26.0], "LDA": [33.2, 30.1]}, "reversed_state's_energy_meV_per_formula_unit": {"r²SCAN+rVV10": 1.9, "LDA": 4.9}, "antipolar_shift_near_halfway_A": {"r²SCAN+rVV10": 0.27, "LDA": 0.27}, "r²SCAN+rVV10": {"note": "A structure on the way lies below both polar states, so they're only metastable against it.", "anions'_mean_travel_against_the_cations_A": 0.459, "effective_charge_of_an_anion_over_that_travel_e": -1.82, "images": {"charge_switched_uC_per_cm2": [0.0, 2.4, 4.7, 7.0, 9.6, 12.2, 15.3, 18.7, 20.9, 22.5, 26.4, 30.2, 33.7, 37.1, 39.5, 41.9, 43.4, 46.2, 49.3, 52.9, 56.6, 60.5, 64.5, 68.5, 72.0, 75.5], "energy_meV_per_formula_unit": [0.0, 2.4, 5.9, 7.4, 6.5, 2.0, -4.4, -11.6, -18.2, -21.4, -28.7, -42.0, -59.6, -77.9, -91.5, -93.4, -82.3, -66.0, -47.5, -29.8, -15.5, -5.7, -0.2, 2.0, 2.3, 1.9], "largest_force_left_eV_per_A": 0.07}}, "top": {"r²SCAN+rVV10": {"a_b_c_A": [5.398, 5.191, 5.014], "angles_deg": [89.8, 91.8, 90.0], "volume_per_cation_site_A3": 35.11, "by_element": {"Sc": {"coordination": 5.6, "bond_A": 2.13, "bader_charge_e": 2.12}, "Hf": {"coordination": 6.3, "bond_A": 2.127, "bader_charge_e": 2.73}, "Zr": {"coordination": 6.2, "bond_A": 2.144, "bader_charge_e": 2.69}, "O": {"coordination": 3.2, "bond_A": 2.136, "bader_charge_e": -1.36}}, "mean_anion_shifts_from_fluorite_A": {"tetragonal_along_a": 0.397, "polar_along_c": 0.194, "antipolar_along_c": 0.255}, "mean_stress_in_the_plane_GPa": 9.0}, "gap_eV": {"r²SCAN+rVV10": 3.94, "HSE06": 5.08}}}, "across the cation planes": {"motion": "The threefold oxygens go on through a plane of cations, by the Pbcm structure. That moves charge the opposite way to the other two routes.", "barrier_meV_per_formula_unit": {"r²SCAN+rVV10": 157.7, "r²SCAN": 178.4, "PBEsol": 156.6, "LDA": 141.0, "HSE06": 196.9}, "polarisation_uC_per_cm2": {"r²SCAN+rVV10": 71.8, "r²SCAN": 74.5, "PBEsol": 71.3, "LDA": 68.7}, "steepest_slope_as_a_field_there_and_back_MV_per_cm": {"r²SCAN+rVV10": [16.0, 15.6], "r²SCAN": [17.2, 16.8], "PBEsol": [16.0, 15.7], "LDA": [15.6, 15.2]}, "reversed_state's_energy_meV_per_formula_unit": {"r²SCAN+rVV10": 3.2, "r²SCAN": 3.3, "PBEsol": 2.9, "LDA": 2.6}, "r²SCAN+rVV10": {"anions'_mean_travel_against_the_cations_A": 0.759, "effective_charge_of_an_anion_over_that_travel_e": -2.1, "images": {"charge_switched_uC_per_cm2": [0.0, 8.6, 20.0, 34.7, 52.5, 72.1, 91.4, 109.0, 123.7, 134.9, 143.5], "energy_meV_per_formula_unit": [0.0, 9.3, 41.7, 92.2, 138.0, 157.7, 138.5, 92.5, 43.0, 12.1, 3.2], "largest_force_left_eV_per_A": 0.04}}, "top": {"r²SCAN+rVV10": {"a_b_c_A": [5.398, 5.191, 4.821], "angles_deg": [90.2, 90.0, 90.0], "volume_per_cation_site_A3": 33.77, "by_element": {"Sc": {"coordination": 5.5, "bond_A": 2.126, "bader_charge_e": 2.11}, "Hf": {"coordination": 6.5, "bond_A": 2.153, "bader_charge_e": 2.72}, "Zr": {"coordination": 6.4, "bond_A": 2.17, "bader_charge_e": 2.68}, "O": {"coordination": 3.2, "bond_A": 2.151, "bader_charge_e": -1.35}}, "mean_anion_shifts_from_fluorite_A": {"tetragonal_along_a": 0.354, "polar_along_c": 0.595, "antipolar_along_c": 0.595}, "mean_stress_in_the_plane_GPa": 13.2}, "gap_eV": {"r²SCAN+rVV10": 3.46, "HSE06": 4.62}}}}, "easiest_uniform_route": {"r²SCAN+rVV10": "with the layers changing roles", "LDA": "with the layers changing roles", "HSE06": "with the layers changing roles"}, "lowest_free_path_found": {"search": "PET-MAD relaxed 14 paths, towards 3 reversed states. The one that was kept, by its r²SCAN+rVV10 top, began as the route with the layers changing roles, taken as a moving front. It has 2 high summits in PET-MAD, of which r²SCAN+rVV10 refined 1.", "barrier_meV_per_formula_unit": {"r²SCAN+rVV10": 5.3, "r²SCAN": 1.6, "PBEsol": 4.6, "LDA": 10.1}, "note": "Its rows of oxygen are in step at its top, as at a saddle of uniform reversal, though a single atom can lead the motion there. That top is lower than the bands above found.", "PET-MAD": {"deepest_well_on_the_way_under_both_polar_states_meV_per_formula_unit": 106}, "r²SCAN+rVV10": {"barrier_eV_per_cell": 0.17, "rows_of_oxygen_at_the_top": {"under a fifth of the way": 15, "on their way": 1, "over four fifths of the way": 0}}, "top": {"r²SCAN+rVV10": {"a_b_c_A": [5.398, 5.191, 5.012], "angles_deg": [89.7, 91.5, 90.0], "volume_per_cation_site_A3": 35.1, "by_element": {"Sc": {"coordination": 5.7, "bond_A": 2.135, "bader_charge_e": 2.12}, "Hf": {"coordination": 6.3, "bond_A": 2.129, "bader_charge_e": 2.73}, "Zr": {"coordination": 6.3, "bond_A": 2.146, "bader_charge_e": 2.69}, "O": {"coordination": 3.2, "bond_A": 2.139, "bader_charge_e": -1.36}}, "mean_anion_shifts_from_fluorite_A": {"tetragonal_along_a": 0.396, "polar_along_c": 0.2, "antipolar_along_c": 0.256}, "mean_stress_in_the_plane_GPa": 9.4}, "gap_eV": {"r²SCAN+rVV10": 3.95, "HSE06": 5.1}}}, "changes": {"from": "Hf0.5Zr0.5O2 with Sc on 6.25% of the cation sites and compensating vacancies on 1.56% of the O sites, as a (001) film at 0% biaxial strain", "the barrier to uniform reversal with the layers changing roles, in meV per formula unit": "Not compared, as the two cases' bands pass by different structures halfway.", "the barrier to uniform reversal across the cation planes, in meV per formula unit": {"r²SCAN+rVV10": 6.0, "r²SCAN": 16.0, "PBEsol": 4.1, "LDA": -9.2, "HSE06": 17.3, "methods_agree_on_the_sign": "no"}, "the barrier on the lowest free path found, in meV per formula unit": {"r²SCAN+rVV10": -27.6, "r²SCAN": -30.9, "PBEsol": -25.3, "LDA": -22.5, "methods_agree_on_the_sign": "yes", "note": "The other case's record lists a doubt on this. The two paths lead to different reversed states, by different routes, which the methods can rank differently. The two paths differ in kind, as only one has its rows in step at its top."}, "the polarisation that reverses by the tetragonal structure, in μC/cm²": {"r²SCAN+rVV10": -11.6, "r²SCAN": -13.2, "PBEsol": -11.4, "LDA": -9.0, "methods_agree_on_the_sign": "yes"}, "the polarisation that reverses across the cation planes, in μC/cm²": {"r²SCAN+rVV10": 4.9, "r²SCAN": 6.6, "PBEsol": 4.7, "LDA": 2.1, "methods_agree_on_the_sign": "yes"}}, "r²SCAN+rVV10_structure_at_the_top_with_the_layers_changing_roles": {"cell_A": [[10.796, 0.0, 0.0], [0.0, 10.382, 0.0], [-0.322, 0.032, 10.023]], "fractional_positions": {"Sc": "0.0121 0.0051 0.0019; 0.2187 0.5190 0.2730", "Hf": "0.0230 0.0113 0.5008; 0.9804 0.2550 0.7634; 0.0141 0.5063 0.5012; 0.9851 0.7512 0.2524; 0.2728 0.2402 0.5008; 0.2651 0.7419 0.4987; 0.5016 0.2373 0.2582; 0.4849 0.2600 0.7640; 0.5157 0.5129 0.0021; 0.5118 0.5093 0.4916; 0.4820 0.7527 0.2579; 0.7346 0.9940 0.7653; 0.7625 0.2408 0.9981; 0.7754 0.2379 0.5031; 0.7676 0.7378 0.0012", "Zr": "0.9864 0.2442 0.2471; 0.0185 0.5116 0.0043; 0.9809 0.7454 0.7537; 0.2313 0.0073 0.2529; 0.2314 0.9887 0.7595; 0.2527 0.2311 0.9805; 0.2341 0.5066 0.7485; 0.2649 0.7390 0.0031; 0.5106 0.0089 0.0000; 0.5240 0.0098 0.5057; 0.4836 0.7419 0.7491; 0.7412 0.0048 0.2497; 0.7357 0.5003 0.2566; 0.7316 0.5067 0.7484; 0.7667 0.7426 0.4965", "O": "0.1441 0.1441 0.1247; 0.1132 0.1448 0.3757; 0.1718 0.1164 0.6161; 0.1083 0.1400 0.8688; 0.0814 0.4003 0.1717; 0.1742 0.4045 0.4342; 0.0638 0.4061 0.6751; 0.1736 0.4011 0.9205; 0.1422 0.6442 0.1264; 0.1059 0.6405 0.3758; 0.1430 0.6378 0.6214; 0.1087 0.6374 0.8733; 0.0648 0.9099 0.1782; 0.1786 0.9028 0.4210; 0.0642 0.9024 0.6734; 0.1708 0.8985 0.9273; 0.3907 0.1434 0.1191; 0.3668 0.1094 0.3715; 0.4244 0.1404 0.6145; 0.3569 0.1100 0.8659; 0.4157 0.3555 0.3965; 0.3155 0.3457 0.6747; 0.4158 0.3524 0.9304; 0.4020 0.6238 0.1206; 0.3581 0.6191 0.3717; 0.3914 0.6094 0.6203; 0.3591 0.6112 0.8729; 0.3196 0.8542 0.1726; 0.4296 0.8469 0.4299; 0.3172 0.8412 0.6707; 0.4217 0.8519 0.9179; 0.6428 0.1407 0.1279; 0.6203 0.1421 0.3803; 0.6725 0.1186 0.6224; 0.6047 0.1389 0.8754; 0.5567 0.4026 0.1727; 0.6721 0.3994 0.4253; 0.5627 0.4069 0.6673; 0.6666 0.3981 0.9170; 0.6513 0.6270 0.1200; 0.6063 0.6376 0.3694; 0.6395 0.6378 0.6193; 0.6090 0.6414 0.8736; 0.5633 0.9110 0.1754; 0.6783 0.9012 0.4179; 0.5662 0.9042 0.6787; 0.6714 0.9026 0.9333; 0.8890 0.1140 0.1221; 0.8656 0.1071 0.3754; 0.9213 0.1331 0.6170; 0.8527 0.1178 0.8676; 0.8159 0.3467 0.1697; 0.9235 0.3514 0.4156; 0.8152 0.3480 0.6741; 0.9216 0.3496 0.9307; 0.8990 0.6178 0.1220; 0.8585 0.6116 0.3716; 0.8917 0.6124 0.6224; 0.8562 0.6088 0.8730; 0.8155 0.8413 0.1767; 0.9304 0.8470 0.4268; 0.8150 0.8445 0.6735; 0.9181 0.8470 0.9216"}}, "notes_on_the_results": {"doubts": ["In r²SCAN+rVV10 the band by the tetragonal structure falls into another phase, and has its top between two forms of that, so its top (34.3 meV per formula unit) isn't counted as this route's barrier, and nor are the other methods'.", "In r²SCAN, the reversed state of the route with the layers changing roles relaxed to a structure nearer to the monoclinic phase. It ended 0.09 Å rms from the pure monoclinic phase, with 0 atoms over 0.7 Å from its sites, and 10% of the way to the tetragonal phase.", "In PBEsol, the reversed state of the route with the layers changing roles relaxed to a structure nearer to the monoclinic phase. It ended 0.08 Å rms from the pure monoclinic phase, with 0 atoms over 0.7 Å from its sites, and 8% of the way to the tetragonal phase.", "In r²SCAN+rVV10 the band with the layers changing roles passes through a structure 93 meV per formula unit below both polar states. The barrier that is given counts from the start, and the climb out of that structure is larger.", "The free path reaches the same state as the route with the layers changing roles over a lower top whose rows are also in step, so that band's barrier may be only an upper bound. The rest of the free path needn't be uniform, though.", "In PET-MAD the free path passes through a structure 106 meV per formula unit below both polar states. The barrier that is given counts from the start, and the climb out of that structure is larger.", "The structure found as the free path's top lies no higher than an end of its path in HSE06 (-0.4 meV per formula unit), so it's no top there, and isn't given as a barrier."]}, "run_times": ["tighter r²SCAN+rVV10 relaxations of the phases in our DFT code, 5 runs (95 atoms): 54 to 119 s each on 8 vCPUs (AMD EPYC, Intel Xeon).", "one route's r²SCAN+rVV10 relaxations and elastic bands in our DFT code, with starts and steps from PET-MAD, 3 runs (95 atoms): 516 to 5,597 s each on 8 vCPUs (AMD EPYC, Intel Xeon).", "a search for paths with PET-MAD, and its r²SCAN+rVV10 saddles in our DFT code, 2 runs (95 atoms): 799 to 1,301 s each on 16 vCPUs (AMD EPYC).", "r²SCAN+rVV10 single points in our DFT code, with a search for lower electronic states and Bader charges (95 atoms): 7,318 s on 8 vCPUs (Intel Xeon).", "the phases, bands and saddle relaxed again in r²SCAN, in our DFT code, with steps from PET-MAD (95 atoms): 1,748 s on 8 vCPUs (AMD EPYC).", "tighter r²SCAN relaxations of the phases in our DFT code (95 atoms): 297 s on 8 vCPUs (AMD EPYC).", "r²SCAN single points in our DFT code, with a search for lower electronic states (95 atoms): 1,781 s on 8 vCPUs (Intel Xeon).", "the phases, bands and saddle relaxed again in PBEsol, in our DFT code, with steps from PET-MAD (95 atoms): 2,124 s on 8 vCPUs (Intel Xeon).", "tighter PBEsol relaxations of the phases in our DFT code (95 atoms): 607 s on 8 vCPUs (Intel Xeon).", "PBEsol single points in our DFT code, with a search for lower electronic states (95 atoms): 112 s on 8 vCPUs (AMD EPYC).", "the phases, bands and saddle relaxed again in LDA, in our DFT code, with steps from PET-MAD (95 atoms): 8,968 s on 8 vCPUs (Intel Xeon).", "tighter LDA relaxations of the phases in our DFT code (95 atoms): 241 s on 8 vCPUs (Intel Xeon).", "LDA single points in our DFT code, with a search for lower electronic states (95 atoms): 530 s on 8 vCPUs (Intel Xeon).", "HSE06 single points in our DFT code, with a search for lower electronic states (95 atoms): 1,892 s on 16 vCPUs (AMD EPYC).", "r²SCAN+rVV10 single points in our DFT code, with a search for lower electronic states and Berry phases (95 atoms): 6,303 s on 8 vCPUs (Intel Xeon).", "r²SCAN single points in our DFT code, with a search for lower electronic states and Berry phases (95 atoms): 3,090 s on 8 vCPUs (Intel Xeon).", "PBEsol single points in our DFT code, with a search for lower electronic states and Berry phases (95 atoms): 630 s on 8 vCPUs (AMD EPYC).", "LDA single points in our DFT code, with a search for lower electronic states and Berry phases (95 atoms): 2,425 s on 8 vCPUs (Intel Xeon).", "HSE06 single points in our DFT code, with a search for lower electronic states, 2 runs (95 atoms): 17 to 61 s each on one H100."]}